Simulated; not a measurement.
{"formula": "Ba2Sr3Al9", "space_group": "R-3m", "property": "electric field gradients and quadrupole couplings", "method": {"name": "r²SCAN", "program": "dft", "known_error": "In our tests on 74 crystals, 83 quadrupole couplings of various elements lay typically 10% from the measured ones, and within 25% four times in five, though small ones can be far off."}, "notes": ["The gradients are for atoms at rest. Vzz is the tensor's principal value of largest size. A coupling is the size of eQVzz/h, for the isotope's tabulated quadrupole moment Q (Stone, IAEA, INDC(NDS)-0833, 2021). A site's number counts its element's sites in the structure's order."], "caution": "Some of these results are doubtful; see the notes after them.", "structure": {"cell": {"a": 5.934, "c": 36.366}, "sites": [["Ba", "6c", 0, 0, 0.2834], ["Sr", "3a", 0, 0, 0], ["Sr", "6c", 0, 0, 0.1835], ["Al", "3b", 0, 0, 0.5], ["Al", "6c", 0, 0, 0.3796], ["Al", "18h", 0.1628, 0.8372, 0.1031]], "relaxed_in": "r²SCAN", "starting_structure": "a calculated one, made by putting other elements into a structure from the Materials Project or the Crystallography Open Database and relaxing it with the learned potential PET-OMat"}, "values": {"sites": {"Ba": {"Vzz_1e21_V_per_m2": 2.24, "asymmetry": 0.0, "isotope": "137Ba", "quadrupole_coupling_size_MHz": 12.8, "highest_NQR_line_MHz": 6.4}, "Sr1": {"Vzz_1e21_V_per_m2": -1.0, "asymmetry": 0.0, "isotope": "87Sr", "quadrupole_coupling_size_MHz": 7.36, "highest_NQR_line_MHz": 1.23}, "Sr2": {"Vzz_1e21_V_per_m2": 2.05, "asymmetry": 0.0, "isotope": "87Sr", "quadrupole_coupling_size_MHz": 15.1, "highest_NQR_line_MHz": 2.52}, "Al1": {"Vzz_1e21_V_per_m2": -0.15, "asymmetry": 0.0, "Vzz_axis": "along c", "isotope": "27Al", "quadrupole_coupling_size_MHz": 0.519, "highest_NQR_line_MHz": 0.156}, "Al2": {"Vzz_1e21_V_per_m2": -0.66, "asymmetry": 0.0, "Vzz_axis": "along c", "isotope": "27Al", "quadrupole_coupling_size_MHz": 2.34, "highest_NQR_line_MHz": 0.703}, "Al3": {"Vzz_1e21_V_per_m2": 1.58, "asymmetry": 0.47, "Vzz_axis": "at 77° to its shortest bond (to Al)", "isotope": "27Al", "quadrupole_coupling_size_MHz": 5.62, "highest_NQR_line_MHz": 1.62}}}, "ground_state": {"method": "r²SCAN", "program": "dft", "energy_above_hull_meV_per_atom": 19, "magnetic_order": "none"}, "notes_on_the_results": {"notes": ["By Löwdin's projections, Al1's p orbital along the axis of Vzz holds 0.69 electrons, and the two across it 0.74 each on average; Al2's p orbital along the axis of Vzz holds 0.79 electrons, and the two across it 0.74 each on average; Al3's p orbital along the axis of Vzz holds 0.63 electrons, and the two across it 0.75 each on average. These counts move charge from anions to cations, so they compare only between sites with like neighbours, and to about 0.03 electron. In our tests an imbalance of under 0.2 electron followed the gradient poorly.", "At Ba, Sr1 and Sr2, a coarser mesh of k-points may change the gradient by up to a quarter, or by 0.04 × 10²¹ V/m² where it is small."]}, "run_times": {"this_property": ["r²SCAN single point with electric field gradients, 2 runs (14 atoms): 8 s (338 k-points) and 12 s (578 k-points) on 16 vCPUs (AMD EPYC).", "r²SCAN single point (14 atoms, 338 k-points): 8 s on 16 vCPUs (AMD EPYC).", "Together these used 7.5 vCPU-minutes."]}}